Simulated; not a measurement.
{"material": "amorphous Ta₀.₆Dy₀.₄O₂.₁ on 4H-SiC", "family": "amorphous insulators on GaN and silicon carbide", "design": {"channel": "4H-SiC", "host": "Ta", "guest": "Dy", "share": 0.4, "nitrogen": 0}, "what": "one cell of amorphous Ta₀.₆Dy₀.₄O₂.₁", "formula": "Dy12Ta18O63", "method": "Quenched from the melt with the learned potential PET-MAD, which also gave the vibrations, and relaxed with its cell in r²SCAN (our DFT code). The gap with vibrations is from one snapshot, so its difference from the gap at rest is noisy. A gap is at Γ. It passes over one filled level for every 20 anions, and up to as many empty ones that are spread over fewer than ten atoms. The optical permittivity is from r²SCAN in VASP.", "check_against_measurements": {"summary": "Barriers for holes were compared with 18 photoemission values from three groups, mostly of simple oxides on GaN. A change of insulator within one group's values was 0.63 eV off, against 1.03 eV for predicting no change, but among the metal oxides alone it was hardly better than predicting no change. Barriers for electrons failed the same check (1.6 eV off, no better than no change), and oxynitrides, the interface's own dipole and the other properties are unchecked.", "properties": {"barrier for holes": {"bar": "missed, with an error in a change of 0.63 eV, where 0.5 was allowed and predicting no change gives 1.03", "least_change_taken_as_resolved": "0.65 eV"}}, "failed": {"barrier for electrons": "an error in a change of 1.63 eV, against a bar of 0.50 and 1.60 for predicting no change"}}, "known_limit": "Against 12 measured cases on GaN and SiC, ten of this method's conduction edges were within about 0.8 eV, as often high as low. MgO's was about 3 eV too low, and that of an oxide of Al and Ti 1.5 eV too high. So a change in the barrier for electrons between insulators was no better than predicting none. Where our DFT code holds a lanthanide's 4f shell in the core, it uses pslibrary's PAW files with an added f projector. That projector was set by agreement with VASP, so a repeat in VASP isn't wholly independent.", "caveats": ["The learned potential treated Dy as Y. DFT has Dy with its 4f shell in the core, so the edges leave out any 4f levels.", "By our own rule, a cell is partly crystallised if its cations' strongest Bragg peak is over half a perfect crystal's. Glassy ones have 0.15 to 0.4 of it, and some lie between.", "The hybrid's gaps of these glasses can miss those of real films by about 2 eV either way. Silica's is 9.9 eV against a measured 8.9 (Afanas'ev and Stesmans, 2000), and MgO's barriers on GaN are 2.3 eV for holes and 0.1 for electrons, against a measured 1.2 and 2.8 (Supardan and colleagues, 2019)."], "quench_ps": 14.1, "partly_crystallised": false, "density_g_cm3": 7.226, "optical_permittivity_zz": 3.577, "gap_ev": {"r2scan": 4.447, "hse06": 5.538, "dielectric_dependent_pbe0": 6.589, "dielectric_dependent_pbe0_with_vibrations": 6.153}, "cations": {"Dy": {"anions_around": 6.25, "median_bond_angstrom": 2.278}, "Ta": {"anions_around": 5.389, "median_bond_angstrom": 1.961}}, "largest_force_left_ev_angstrom": 0.051, "structure_from_learned_potential": {"lattice_angstrom": [[11.32, 0.0, 0.0], [0.0, 11.32, 0.0], [0.0, 0.0, 11.32]], "sites_fractional": [["O", 0.9377, 0.8478, 0.383], ["O", 0.7332, 0.8782, 0.6336], ["O", 0.806, 0.101, 0.285], ["Ta", 0.1778, 0.1647, 0.0108], ["O", 0.16, 0.4583, 0.4676], ["Dy", 0.9927, 0.6799, 0.4583], ["Ta", 0.7119, 0.5229, 0.5891], ["Ta", 0.88, 0.9396, 0.2669], ["O", 0.1957, 0.9193, 0.6398], ["O", 0.6247, 0.4518, 0.9174], ["O", 0.3798, 0.4162, 0.4689], ["O", 0.0863, 0.7679, 0.0635], ["O", 0.0562, 0.2416, 0.0846], ["Dy", 0.4873, 0.5491, 0.8343], ["Ta", 0.5667, 0.282, 0.9025], ["O", 0.5156, 0.7337, 0.8823], ["O", 0.7844, 0.8179, 0.8472], ["O", 0.4231, 0.4189, 0.2299], ["O", 0.2162, 0.7498, 0.8334], ["Ta", 0.9363, 0.2152, 0.3138], ["Ta", 0.8708, 0.9023, 0.7206], ["O", 0.33, 0.5306, 0.6968], ["O", 0.3452, 0.6702, 0.4549], ["O", 0.072, 0.404, 0.7273], ["O", 0.2881, 0.3129, 0.0492], ["O", 0.818, 0.4206, 0.6954], ["O", 0.8585, 0.8503, 0.1294], ["Ta", 0.5539, 0.4122, 0.38], ["O", 0.5092, 0.9437, 0.4543], ["O", 0.6719, 0.2227, 0.7943], ["Dy", 0.7254, 0.4537, 0.0879], ["O", 0.4363, 0.0859, 0.6456], ["O", 0.9223, 0.5554, 0.1057], ["O", 0.8836, 0.0615, 0.7052], ["O", 0.09, 0.4573, 0.9465], ["Ta", 0.2384, 0.3026, 0.442], ["O", 0.969, 0.8079, 0.6177], ["O", 0.5813, 0.5703, 0.4846], ["O", 0.5463, 0.7336, 0.2424], ["O", 0.6537, 0.4749, 0.2732], ["Ta", 0.0095, 0.4181, 0.0888], ["O", 0.0839, 0.6683, 0.2948], ["O", 0.6502, 0.6182, 0.7152], ["O", 0.5647, 0.2552, 0.3361], ["Ta", 0.1814, 0.8751, 0.9515], ["Dy", 0.2415, 0.4005, 0.8346], ["Ta", 0.307, 0.4734, 0.1237], ["O", 0.6652, 0.0937, 0.5429], ["O", 0.887, 0.2452, 0.4613], ["O", 0.2238, 0.2256, 0.5799], ["Dy", 0.4481, 0.2225, 0.1611], ["Ta", 0.9434, 0.4511, 0.8134], ["O", 0.7239, 0.6578, 0.0665], ["Dy", 0.6155, 0.0643, 0.3421], ["Ta", 0.6207, 0.7946, 0.7768], ["Dy", 0.2664, 0.086, 0.7141], ["O", 0.1455, 0.6605, 0.5904], ["O", 0.7149, 0.8913, 0.2986], ["Ta", 0.6711, 0.7889, 0.1553], ["O", 0.1052, 0.2374, 0.3528], ["Dy", 0.2095, 0.0571, 0.2941], ["Ta", 0.2817, 0.551, 0.5402], ["O", 0.195, 0.2094, 0.8502], ["Ta", 0.5578, 0.9859, 0.6126], ["Dy", 0.4521, 0.9712, 0.0143], ["Dy", 0.9054, 0.7168, 0.9879], ["Ta", 0.1249, 0.7899, 0.6998], ["O", 0.4372, 0.3525, 0.8197], ["O", 0.5245, 0.8045, 0.6318], ["O", 0.6194, 0.8857, 0.0413], ["O", 0.8803, 0.3803, 0.9575], ["Dy", 0.5137, 0.7503, 0.4323], ["O", 0.8953, 0.3428, 0.2143], ["O", 0.2258, 0.8706, 0.3037], ["Ta", 0.1908, 0.7472, 0.2026], ["O", 0.3438, 0.5256, 0.9702], ["O", 0.0226, 0.8611, 0.8296], ["O", 0.8307, 0.592, 0.5071], ["O", 0.2928, 0.9795, 0.8789], ["Dy", 0.7772, 0.2218, 0.6316], ["O", 0.307, 0.6315, 0.189], ["O", 0.2816, 0.0948, 0.1236], ["O", 0.9398, 0.612, 0.8238], ["O", 0.6114, 0.294, 0.0719], ["O", 0.4703, 0.1545, 0.9622], ["O", 0.1485, 0.4522, 0.1796], ["O", 0.5031, 0.0444, 0.1929], ["O", 0.0955, 0.0161, 0.9982], ["O", 0.294, 0.8482, 0.0699], ["O", 0.6597, 0.3707, 0.5238], ["O", 0.5772, 0.9555, 0.7903], ["O", 0.3305, 0.2008, 0.3478], ["O", 0.014, 0.0521, 0.2653]]}, "structure_after_r2scan": {"lattice_angstrom": [[11.482, -0.113, -0.052], [-0.113, 11.55, 0.022], [-0.052, 0.022, 10.77]], "sites_fractional": [["O", 0.9404, 0.8392, 0.3543], ["O", 0.727, 0.883, 0.6328], ["O", 0.8187, 0.1056, 0.2637], ["Ta", 0.1686, 0.1696, 0.03], ["O", 0.1599, 0.4531, 0.4576], ["Dy", 0.9792, 0.685, 0.4525], ["Ta", 0.7117, 0.5216, 0.5977], ["Ta", 0.8883, 0.9466, 0.2452], ["O", 0.183, 0.9351, 0.6325], ["O", 0.6075, 0.4502, 0.9109], ["O", 0.3781, 0.4245, 0.4639], ["O", 0.0948, 0.7734, 0.0803], ["O", 0.0467, 0.2393, 0.1104], ["Dy", 0.474, 0.5445, 0.8161], ["Ta", 0.5528, 0.2818, 0.896], ["O", 0.5044, 0.719, 0.8833], ["O", 0.7846, 0.8132, 0.85], ["O", 0.4248, 0.4171, 0.2249], ["O", 0.2107, 0.7611, 0.8312], ["Ta", 0.9495, 0.2132, 0.3124], ["Ta", 0.8645, 0.9049, 0.7218], ["O", 0.3154, 0.5326, 0.6852], ["O", 0.3467, 0.6717, 0.4366], ["O", 0.0646, 0.4094, 0.7081], ["O", 0.2818, 0.3068, 0.0552], ["O", 0.8156, 0.4195, 0.7032], ["O", 0.8614, 0.8669, 0.0981], ["Ta", 0.5495, 0.4085, 0.3842], ["O", 0.53, 0.9329, 0.4413], ["O", 0.6616, 0.2192, 0.7956], ["Dy", 0.7132, 0.4531, 0.0811], ["O", 0.4283, 0.0664, 0.6279], ["O", 0.9495, 0.5708, 0.1164], ["O", 0.8747, 0.062, 0.7154], ["O", 0.0849, 0.4331, 0.9416], ["Ta", 0.2474, 0.3065, 0.4571], ["O", 0.9619, 0.8168, 0.6102], ["O", 0.5773, 0.563, 0.4919], ["O", 0.566, 0.7286, 0.2393], ["O", 0.6495, 0.4718, 0.2734], ["Ta", 0.0041, 0.4244, 0.1017], ["O", 0.1098, 0.6593, 0.3161], ["O", 0.6548, 0.6229, 0.7221], ["O", 0.562, 0.253, 0.3395], ["Ta", 0.1843, 0.8805, 0.9603], ["Dy", 0.2334, 0.3826, 0.8136], ["Ta", 0.306, 0.4714, 0.1196], ["O", 0.6626, 0.0949, 0.5459], ["O", 0.889, 0.2297, 0.4644], ["O", 0.243, 0.257, 0.6179], ["Dy", 0.4398, 0.2201, 0.1665], ["Ta", 0.9511, 0.4562, 0.813], ["O", 0.7426, 0.6577, 0.0657], ["Dy", 0.6312, 0.0697, 0.3345], ["Ta", 0.6158, 0.7931, 0.7927], ["Dy", 0.2699, 0.0881, 0.7186], ["O", 0.1395, 0.673, 0.5817], ["O", 0.7259, 0.9015, 0.2807], ["Ta", 0.6815, 0.7899, 0.1433], ["O", 0.1115, 0.229, 0.3779], ["Dy", 0.2122, 0.0519, 0.323], ["Ta", 0.2638, 0.564, 0.526], ["O", 0.1823, 0.1999, 0.8581], ["Ta", 0.5583, 0.9798, 0.6095], ["Dy", 0.4571, 0.9721, 0.0063], ["Dy", 0.9201, 0.7184, 0.9848], ["Ta", 0.1175, 0.8023, 0.6945], ["O", 0.4284, 0.3475, 0.8001], ["O", 0.525, 0.8, 0.636], ["O", 0.6157, 0.8696, 0.0173], ["O", 0.8719, 0.3973, 0.9691], ["Dy", 0.5189, 0.7411, 0.4344], ["O", 0.9026, 0.3537, 0.2321], ["O", 0.2372, 0.8698, 0.3201], ["Ta", 0.2064, 0.7455, 0.2163], ["O", 0.3341, 0.5115, 0.9537], ["O", 0.0184, 0.8603, 0.8343], ["O", 0.8234, 0.5914, 0.5043], ["O", 0.2957, 0.9776, 0.8786], ["Dy", 0.7754, 0.223, 0.6353], ["O", 0.3132, 0.6294, 0.1767], ["O", 0.2743, 0.0971, 0.1429], ["O", 0.9547, 0.6144, 0.8143], ["O", 0.6021, 0.2933, 0.0712], ["O", 0.4549, 0.1562, 0.9556], ["O", 0.1527, 0.45, 0.1829], ["O", 0.5118, 0.0479, 0.1842], ["O", 0.0992, 0.0154, 0.0068], ["O", 0.3021, 0.8533, 0.0776], ["O", 0.657, 0.3697, 0.5319], ["O", 0.5675, 0.9513, 0.7978], ["O", 0.3337, 0.198, 0.3681], ["O", 0.0238, 0.0511, 0.2737]]}, "run_times": ["r²SCAN and HSE06 on the channel's crystal in our DFT code (8 atoms): 8 s on 16 vCPUs (Intel Xeon).", "melt, quench and vibrations of the glass with PET-MAD, 6 runs (93 atoms): 1,343 to 2,155 s each on 4 vCPUs (AMD EPYC).", "r²SCAN relaxation of the glass in our DFT code, 6 runs (93 atoms): 147 to 464 s each on 16 vCPUs (AMD EPYC, Intel Xeon).", "levels of the glass in our DFT code, once with HSE06 and twice with dielectric-dependent PBE0, 6 runs (93 atoms): 203 to 456 s each on 16 vCPUs (AMD EPYC, Intel Xeon).", "melt and quench of the insulator on the channel with PET-MAD, 10 runs (273 atoms): 717 to 4,980 s each on 16 vCPUs (AMD EPYC, Intel Xeon).", "r²SCAN relaxation of the stack in our DFT code, 10 runs (369 atoms): 202 to 320 s each on 16 vCPUs (AMD EPYC)."]}